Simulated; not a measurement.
{"formula": "TiCoSb", "space_group": "F-43m", "property": "piezoelectric response", "method": {"name": "r²SCAN, from the Berry phases and stresses of strained cells, the Born charges and the vibrations at Γ, at 0 K", "program": "dft", "known_error": "In our tests of r²SCAN on three crystals like wurtzite, d₃₃ was 2 to 20% from the measured one, and a soft crystal's coefficients, or those whose electrons' and atoms' parts largely cancel, can be much further off."}, "notes": ["The coefficients are the independent ones of one domain, in Voigt's notation, with x along a and y in the plane of a and b. e is for a held strain, and d for a free crystal.", "The values leave out spin–orbit coupling.", "The remaining notes are on the crystal's structure and ground state.", "The gap in r²SCAN is typically 20 to 30% too narrow, by our tests."], "values": {"largest_longitudinal_e_C_per_m2": 1.57, "largest_longitudinal_d_pC_per_N": 10.4, "largest_shear_d_pC_per_N": 18.0, "size_of_hydrostatic_d_pC_per_N": 0.0, "largest_longitudinal_g_mV_m_per_N": 36.5, "largest_thickness_coupling_k2_percent": 3.6, "largest_shear_thickness_coupling_k2_percent": 8.6, "largest_clamped_film_e31f_C_per_m2": 1.66, "largest_harvesting_figure_GPa": 10.1, "e_C_per_m2": {"e14": -1.36}, "d_pC_per_N": {"d14": -18.0}, "elastic_constants_GPa": {"C11": 290, "C12": 87.2, "C44": 75.4}}, "structure": {"cell": {"a": 5.853}, "sites": [["Ti", "4a", 0, 0, 0], ["Co", "4c", 0.25, 0.25, 0.25], ["Sb", "4b", 0.5, 0.5, 0.5]], "relaxed_in": "r²SCAN", "starting_structure": "a calculated one from the Materials Project"}, "ground_state": {"method": "r²SCAN", "program": "dft", "energy_above_hull_meV_per_atom": 0, "magnetic_order": "none"}, "notes_on_the_results": {"notes": ["The longitudinal e is largest in size along [111], at −1.57 C/m². Of that, −0.31 comes from the electrons with the atoms held, and −1.26 from the atoms' shifts, to which the vibration at 261 cm⁻¹ (56% Co and 43% Ti, by kinetic energy) gives −1.00.", "A plate's most nearly longitudinal thickness vibration has a coupling k² of up to 3.6%, with the plate's normal along [111]. Along it, the static permittivity with the cell held is 29.4, and the stiffness against stretching is 255 GPa. A shear thickness vibration's k² is up to 8.6%, with the normal along [110].", "In a film that its substrate holds in the plane, the transverse coefficient e₃₁,f, which is the charge on its faces for a stretch in the plane, is up to 1.66 C/m² in size, with the film's normal along (x, y, z) = (0.41, 0.41, 0.81). The harvesting figure e₃₁,f²/ε is up to 10.1 GPa, with the normal along (x, y, z) = (0.41, 0.41, 0.81), where the film's relative permittivity is 30.8.", "In size, the largest longitudinal d is 10.4 pC/N, along [111]. The largest voltage coefficient g of a plate with electrodes on its faces, which is d over the free crystal's permittivity, both along its normal, is 36.5 mV m/N, along [111]. The largest shear coefficient of any cut is 18.0 pC/N in size, with the field along [001], and the shear in the plane normal to the field. The crystal isn't polar, so an equal pressure on all sides gives no polarisation."]}, "run_times": {"this_property": ["r²SCAN DFPT Γ-point phonons, permittivity and Born charges with their ground state (3 atoms, 7×7×7 k-mesh, 8×8×8 k-mesh for the field's response in a reduced basis): 70 s on 4 vCPUs (AMD EPYC).", "r²SCAN single point with Berry-phase polarisation, 3 runs (3 atoms, 8×8×8 k-mesh): 6 to 10 s each on 4 vCPUs (AMD EPYC), summing to 26 s.", "Together these used 6.4 vCPU-minutes."]}}